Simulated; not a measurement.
{"formula": "C22H14", "space_group": "P2_1", "property": "point defect", "of": {"defect": "B on C's site", "site": ["C", "2a", 0.1796, 0.656, 0.2345]}, "method": {"name": "DD-RSH-CAM supercell at one k-point, with the atoms held where r²SCAN+rVV10 left them after a search in PBEsol, and corrected for its size", "program": "VASP 6.6.1, with our DFT code for the band gap and the permittivities, and pydefect 0.10.1 for the correction", "known_error": "Four deep acceptors' levels were 0.4 to 1.2 eV deeper than measured."}, "notes": ["Only the nearest neighbours are listed, so longer bonds may be left out.", "The remaining notes are on the crystal's structure and ground state.", "In a crystal of molecules, the gap in r²SCAN+rVV10 was typically 35 to 45% narrower than by G₀W₀ in our tests."], "structure": {"cell": {"a": 8.33, "b": 5.948, "c": 13.329, "beta": 89.36}, "sites": [["C", "2a", -0.0002, 0.0104, 0.1569], ["C", "2a", 0.0381, 1.0091, 0.2573], ["C", "2a", 0.0534, 0.8377, 0.0931], ["C", "2a", 0.1269, 1, 0.4712], ["C", "2a", 0.1291, 0.8336, 0.2991], ["C", "2a", 0.1419, 0.6631, 0.1317], ["C", "2a", 0.1702, 0.9957, 0.5698], ["C", "2a", 0.1718, 0.8265, 0.4039], ["C", "2a", 0.1796, 0.656, 0.2345], ["C", "2a", 0.2604, 0.6423, 0.4414], ["C", "2a", 0.2614, 0.817, 0.6099], ["C", "2a", 0.2682, 0.4741, 0.275], ["C", "2a", 0.2682, 0.9846, 0.783], ["C", "2a", 0.3064, 0.467, 0.374], ["C", "2a", 0.3051, 0.6372, 0.5454], ["C", "2a", 0.3082, 0.8129, 0.7141], ["C", "2a", 0.3156, 0.9729, 0.8818], ["C", "2a", 0.3959, 0.4555, 0.585], ["C", "2a", 0.3982, 0.6267, 0.7498], ["C", "2a", 0.4047, 0.7885, 0.9163], ["C", "2a", 0.4408, 0.4507, 0.6827], ["C", "2a", 0.4451, 0.6184, 0.8509], ["H", "2a", -0.0033, 0.1464, 0.3039], ["H", "2a", 0.025, 0.8423, 0.014], ["H", "2a", 0.0728, 0.6465, 0.8721], ["H", "2a", 0.0577, 0.1419, 0.4449], ["H", "2a", 0.1334, 0.1338, 0.6176], ["H", "2a", 0.1845, 0.5275, 0.0838], ["H", "2a", 0.199, 0.129, 0.7595], ["H", "2a", 0.2818, 0.1067, 0.9332], ["H", "2a", 0.3059, 0.3397, 0.2252], ["H", "2a", 0.3739, 0.3242, 0.4008], ["H", "2a", 0.4307, 0.3171, 0.5371], ["H", "2a", 0.4403, 0.7789, 0.9942], ["H", "2a", 0.4847, 0.975, 0.1249], ["H", "2a", 0.4904, 0.8101, 0.2889]], "relaxed_in": "r²SCAN+rVV10", "starting_structure": "a measured one from the Crystallography Open Database"}, "values": {"host_band_gap_eV": 3.97, "stable_charges": [0, -1], "transition_levels": [{"charges": "0/-1", "above_valence_band_eV": 1.66, "below_conduction_band_eV": 2.31}]}, "ground_state": {"method": "r²SCAN+rVV10", "program": "our DFT code", "energy_above_hull_meV_per_atom": 135, "magnetic_order": "none"}, "notes_on_the_results": {"notes": ["Charges from +1 to −1 were calculated, in a supercell of 144 atoms whose images lie 10.2 Å apart. There, at one mean-value k-point, away from Γ, VASP relaxed eleven defect structures with PBEsol, and then, with r²SCAN+rVV10, the best at each charge that the defect held. A relaxation stops, often at its first step in the second functional, once it is predicted to gain under 4 meV more in the first or 8 meV in the second, and that gain is counted. One that runs out of steps may have up to 50 meV left. The size correction (after Kumagai and Oba) uses a static permittivity of 2.8 to 4.9 by axis. Of three sites it is on the one that is lowest at a charge of −1, by 0.01 and 0.09 eV in PBEsol. Its other charges were started only there, and on another site its levels may differ. Of the 22 sites that C has, only three were calculated.", "VASP then ran DD-RSH-CAM on three of the defect's structures and on the perfect cell, with the atoms held. Those are the states that were stable in r²SCAN or might become so, and the hybrid hasn't tested any other charge. The valence-band top is the perfect cell's highest level, moved by r²SCAN's step from its k-point to the true top, and the gap of 4.0 eV is DD-RSH-CAM's by our DFT code. DD-RSH-CAM's share of exact exchange falls from 100% at short range to 28% at long range, which is the inverse of the crystal's electronic permittivity, and is half way between at 0.4 Å.", "As the Fermi level rises through the gap, the defect's charge goes from 0 to −1. (0/−1) lies 1.66 eV above the valence-band top and 2.31 eV below the conduction-band bottom. No positive state was found to be stable in the gap (though the crossing (+1/0) lies only 0.23 eV inside the valence band).", "Counting from the valence-band top, the study from r²SCAN+rVV10's energies, in HSE06's gap of 3.0 eV, has (0/−1) at 1.13 eV. That puts (0/−1) 1.84 eV below HSE06's conduction-band bottom.", "At a charge of −1, it has 3 C at 1.52 Å, where C had 3 C at 1.42 Å. At a charge of 0, with one unpaired electron and 72% of the atoms' spin on six C, it has 3 C at 1.51 to 1.56 Å, where C had 3 C at 1.42 Å."]}, "run_times": {"this_property": ["Our DFT code, r²SCAN DFPT permittivity and Born charges with their ground state (72 atoms, 24 k-points, further k-points of its own for the field's response): 51 s on 16 vCPUs (Intel Xeon).", "Our DFT code, RPA@r²SCAN dielectric matrix at one q-point with its ground state (72 atoms, 2 k-points, 2,755 empty bands, 100 eV screening cutoff): 5.8 min on 16 vCPUs (Intel Xeon).", "Our DFT code, DD-RSH-CAM single point (72 atoms, 18 k-points): 4.4 min on 32 vCPUs (Intel Xeon).", "Our DFT code, DD-RSH-CAM's screened stand-in single point with band energies (72 atoms, 18 k-points, bands at 1 k-point): 5.1 min on 32 vCPUs (Intel Xeon).", "Our DFT code, r²SCAN single point, 2 runs (72 atoms): 16 s (18 k-points) and 21 s (60 k-points) on 16 vCPUs.", "Our DFT code, r²SCAN single point with band energies, 4 runs (72 atoms): from 16 s (32 k-points, bands at 4 k-points) to 39 s (18 k-points, bands at 23 k-points) on 16 vCPUs, summing to 1.8 min.", "Our DFT code, HSE06 single point with band energies (72 atoms, 18 k-points, bands at 1 k-point): 5.2 min on 32 vCPUs (Intel Xeon).", "Our DFT code, r²SCAN DFPT Γ-point phonons, permittivity and Born charges with their ground state (72 atoms, 24 k-points, further k-points of its own for the field's response): 4.0 min on 16 vCPUs (AMD EPYC).", "pydefect, finite-size charge corrections, 14 runs: 2 to 3 s each on 4 vCPUs (AMD EPYC), summing to 37 s.", "Its runs, timed or not, include those on the perfect crystal, and the semilocal search for the defect's structures."]}}